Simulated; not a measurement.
{"formula": "La2CoPt", "space_group": "Amm2", "property": "magnetic ordering temperature, exchange couplings and magnons", "method": {"name": "r²SCAN linear response, with a classical Monte Carlo", "program": "The DFT code and UppASD 6.0.2"}, "notes": ["The spins are turned slightly, with all the electrons free to relax, and the energy is mapped on E = −Σ J e·e over pairs of unit vectors, so a positive J favours parallel spins.", "The Curie–Weiss temperature is much rougher than an ordering temperature, and can have the wrong sign where couplings compete.", "A coupling's neighbours are the number of such pairs that an atom of its first site has, on average.", "An element's sites are numbered as they come in the structure.", "The values leave out spin–orbit coupling.", "The remaining notes are on the crystal's structure and ground state.", "r²SCAN puts the magnetic metals Cr, Fe and Co too low in energy beside many of their compounds, so one that has been made can seem unstable, most of all where that element is among its competing phases.", "r²SCAN can give a metal moments that are too large, or that the real one lacks, and can choose the wrong order."], "caution": "Some of these results are doubtful; see the notes after them.", "structure": {"cell": {"a": 4.495, "b": 3.959, "c": 10.876}, "sites": [["La", "2a", 0, 0, 0], ["La", "2b", 0.5, 0, 0.2802], ["Co", "2a", 0, 0, 0.7265], ["Pt", "2b", 0.5, 0, 0.5662]], "relaxed_in": "r²SCAN", "starting_structure": "a calculated one from the Open Quantum Materials Database"}, "values": {"neel_temperature_K": 296, "mean_field_temperature_K": 384, "curie_weiss_temperature_K": 115, "model_keeps_the_order": true, "magnon_bandwidth_meV": 237, "fastest_magnon_speed_km_per_s": 77, "slowest_magnon_speed_km_per_s": 24, "mean_spins_by_hirshfeld_partitioning_μB": {"Co": 1.24}, "chief_couplings": [{"pair": "Co–Co", "distance_Å": 3.96, "neighbours": 2, "spins": "parallel", "J_meV": 25.2}, {"pair": "Co–Co", "distance_Å": 4.49, "neighbours": 2, "spins": "opposed", "J_meV": 7.3}, {"pair": "Co–Co", "distance_Å": 5.79, "neighbours": 4, "spins": "opposed", "J_meV": -2.9}, {"pair": "Co–Co", "distance_Å": 5.99, "neighbours": 4, "spins": "opposed", "J_meV": -5.1}, {"pair": "Co–Co", "distance_Å": 7.92, "neighbours": 2, "spins": "parallel", "J_meV": 4.0}, {"pair": "Co–Co", "distance_Å": 9.1, "neighbours": 4, "spins": "opposed", "J_meV": -1.1}]}, "ground_state": {"method": "r²SCAN", "program": "dft", "energy_above_hull_meV_per_atom": 132, "magnetic_order": "antiferromagnetic"}, "notes_on_the_results": {"notes": ["In this calculation it is a metal. The moment on La1 (0.15 μB) counts as induced, and not as a spin. Induced moments are by Hirshfeld's partitioning. The spins of Co are given the atoms' own moments, by Hirshfeld's partitioning, since the DFT code's figure for the moment that turns with each is much smaller, or of the other sign. The magnons depend on that choice, and are rough.", "All of one atom's couplings add up to: Co +99.2 meV. In such a sum each counts as positive where it favours this order. The model fades them out between 12 and 24 Å, and each sum is of the faded ones, though the chief couplings are given whole. In the model, parallel spins lie 35 meV per spin above this order, with the structure held.", "In the model this order is stable against every small turn, so no spiral, canting or other order lies lower.", "The magnons are from linear spin-wave theory without anisotropy. The higher magnons would be broadened by the electrons' spin flips.", "The response is on a k-mesh of 648 points, with a smearing of 0.1 eV.", "A metal's distant couplings converge slowly. In our test on 142 metals of up to 16 atoms, by the force theorem, a k-mesh 1.5 times as fine, with the couplings faded out by 36 Å, changed the mean-field temperature by a median 1%. It changed those stiffnesses and magnon speeds that we would give as values by a median 3%, and one in ten by over 14%, and it reversed the order's stability against small turns in 9 of the metals."]}, "run_times": {"this_property": ["r²SCAN single point (8 atoms, 81 k-points, spin-polarised, light settings): 20 s on 4 vCPUs (AMD EPYC).", "r²SCAN single point with exchange couplings (8 atoms, 648 k-points, spin-polarised): 7.0 min on 16 vCPUs (Intel Xeon).", "UppASD, classical Heisenberg Monte Carlo temperature scan with the model's ground state and spin waves (2 spins and 610 couplings per cell, supercells of some thousands of spins): 4.9 min on 2 vCPUs (AMD EPYC).", "Together these used 2.1 vCPU-hours."]}}